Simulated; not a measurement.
{"formula": "SrCaZn4", "space_group": "Imm2", "property": "Bader charges", "method": {"name": "r²SCAN, with Bader's analysis of the density", "program": "our DFT code", "known_error": "In our tests on over 100 crystals, our DFT code's and VASP's mean charges of an element differed by 0.01 e in the median, and by about 0.3 e at most, in perchlorates, where our DFT code's match a calculation with all the electrons."}, "notes": ["A Bader charge is not an oxidation state: in a salt it's usually smaller, and in an alloy it also counts how the atoms share the space.", "Our own script averages the atoms' charges, and gives any maximum of the density on a bond between two like atoms of a non-metal or metalloid to those atoms.", "Electrons between the atoms, as in an electride, count as an atom's unless the density has a maximum there."], "values": {"mean_charges_e": {"Sr": 1.29, "Ca": 1.35, "Zn": -0.66}, "mean_basin_volumes_Å3": {"Sr": 19.7, "Ca": 15.3, "Zn": 24.3}}, "structure": {"cell": {"a": 4.65, "b": 7.571, "c": 7.502}, "sites": [["Sr", "2a", 0, 0, 0], ["Ca", "2b", 0, 0.5, 0.1051], ["Zn", "4d", 0, 0.1819, 0.3984], ["Zn", "4d", 0, 0.3169, 0.7241]], "relaxed_in": "r²SCAN", "starting_structure": "a calculated one from the Alexandria database"}, "ground_state": {"method": "r²SCAN", "program": "our DFT code", "energy_above_hull_meV_per_atom": 8, "magnetic_order": "none"}, "run_times": {"this_property": ["Our DFT code, r²SCAN single point with Bader charges (6 atoms, 768 k-points): 32 s on 4 vCPUs (AMD EPYC)."]}}